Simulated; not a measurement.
{"property": "XPS core-level shifts at a defect", "host": "germanium", "formula": "Ge", "space_group": "Fd-3m", "defect": "C on a site of Ge next to N on a site of Ge", "symbol": "C_Ge–N_Ge(-3)", "charge": -3, "series": ["Core-level shifts of C in germanium", "Core-level shifts of N in germanium", "Core-level shifts of the host's atoms around a guest on a site of Ge next to N on a site of Ge in germanium"], "method": "Every value is calculated by DFT, and not measured, in the plane-wave PAW program VASP 6.6.1. The cell has 216 sites, on the measured lattice (at 298 K, doi:10.1107/S0021889875010965), with one mean-value k-point, a cutoff of 410 eV, a finer grid for the density than usual and the PAW files C, Ge_GW and N. The Ge that gets a hole has Ge_d_GW instead, whose d shell is in the valence, both with the hole and without, but not in the relaxation or the table of atoms. The start is the lowest state of this charge in an earlier search of many sites, shapes and spins, in r²SCAN and HSE06. Its relaxation is in the meta-GGA r²SCAN, as a closed shell. That state's bonds, charges and core levels are used to choose at most three atoms, within 5.5 Å of the defect. On that structure, r²SCAN, the screened hybrid HSE06 and the GGA PBEsol give each one's binding energy as the difference of two total energies (ΔSCF), without and with a whole core hole. Its electron leaves the cell, the valence electrons relax, and the atoms and the other core electrons are held. The hole has no spin, and there is no spin–orbit coupling. Such an energy holds a constant of the PAW file, so only its shift is given, from a reference in the same supercell. Our own code aligns each cell with the perfect one by its far atoms' core levels, and takes out the potential of a charged defect's images, as Kumagai and Oba's point charges (Phys. Rev. B 89, 195205) in the crystal's calculated static permittivity. Bader charges are from critic2, with the smooth valence density summed in the whole density's basins, so they can differ from all-electron ones. The warm-ups start from neutral atoms' density, which in a charged cell draws a harmless warning from VASP's mixer (BRMIX).", "definitions": "A positive shift is to a higher binding energy. It's that between two peaks of one sample, with one Fermi level, in the limit of few defects. A defect that moves the Fermi level also moves all the peaks together, which isn't counted. A charged defect's own potential is counted, with no screening by free carriers or by a nearby defect of the other sign. The initial-state part is from the Kohn–Sham core level in the ground state, and the screening part is the rest, which is negative where the electrons screen the hole better than at the reference. The final state is the one that an SCF with a closed shell reached, and there are no satellites, widths or intensities. Few atoms lie beside a dilute defect, so a shift doesn't show that its peak could be seen. A small v is a vacancy.", "lab_check": "This method missed its lab check, whose mark was a mean miss of 25%. On 36 shifts of a host's atom with one or two known bonds changed, r²SCAN's mean miss was 0.63 eV, or 56% of the measured shifts' mean size (59% in HSE06 and 52% in PBEsol). Of the 34 that were measured at 0.3 eV or more, it gave 33 the right sign and 1 almost no shift, but it gave the smaller shift of Si–H in silicon the wrong sign. All are lines of O, C, Si, Ge or As, so no metal's line was checked, and none was measured at a lone defect in a bulk crystal. They are of the same bond at a surface, at an interface or in a film, where its strain, screening and charge differ. Our shift was too large in 13 of the 14 where our defect was charged (mostly O–H), and too small in 15 of the 22 where it was neutral. On 6 shifts between two forms of a guest, mostly in heavily doped or implanted samples, r²SCAN's mean miss was 2.55 eV (89%), with every sign right. Most of that miss is from two shifts in SiO₂ between forms of opposite charge, which it made about 2.5 times too large.", "known_error": "In our tests in r²SCAN, a cell about twice as large moved 35 shifts at 16 charged defects by a mean 0.02 eV (1.5% of their mean size) and at most 0.08, and 12 shifts at 6 neutral ones by a mean 0.04 eV (6%) and at most 0.15, at a deep defect in silicon. A cutoff of 600 eV with harder PAW files for the light elements moved 20 shifts by a mean 0.01 eV (0.7%). Like atoms' core levels in the perfect cells differ by up to 0.04 eV, and mostly by under 0.01, so a shift of under 0.1 eV means little. Searching 61 defects again, with three times the random moves, found a lower state at 7 of their 183 stable charges (4%).", "notes": ["With one k-point, atoms that should be alike beside a deep defect in silicon can differ in their places and shifts, and the most shifted of them is the one given. This host's narrow gap probably gives it the same error."], "lines": [{"line": "C 1s", "atom": "C1", "which": "the defect's own C", "neighbours_in_r²SCAN": "1 N at 1.24 Å and 2 Ge at 2.05 to 2.10 Å", "Bader_charge_in_r²SCAN_e": 0.34, "against": "the line of C_Ge(0) in the same crystal", "note": "With the hole the lowest empty level lies only 0.13 eV in r²SCAN above the highest filled one, at this k-point. So some charge may have fallen towards that hole, or another final state may lie close by, and this shift is less sure.", "shift_eV": {"r²SCAN": 0.19, "HSE06": 0.18}, "no_value": {"PBEsol": "In the ground state, electrons spilt into the conduction band."}, "agreement_between_methods": "The two methods agree on the sign. They span 0.01 eV, or 5% of their mean size.", "parts_in_r²SCAN_eV": {"initial_state": -0.42, "screening": 0.61}, "alignment_and_images_included_in_r²SCAN_eV": -0.44, "reference_sites_in_r²SCAN": [{"neighbours": "4 Ge at 2.10 Å", "Bader_charge_e": -1.15}]}, {"line": "N 1s", "atom": "N2", "which": "the defect's own N", "neighbours_in_r²SCAN": "1 C at 1.24 Å and 1 Ge at 1.87 Å", "Bader_charge_in_r²SCAN_e": -1.44, "against": "the line of N_Ge(-1) in the same crystal", "shift_eV": {"r²SCAN": 0.19, "HSE06": 0.15}, "no_value": {"PBEsol": "In the ground state, electrons spilt into the conduction band."}, "agreement_between_methods": "The two methods agree on the sign. They span 0.04 eV, or 24% of their mean size.", "parts_in_r²SCAN_eV": {"initial_state": -0.3, "screening": 0.49}, "alignment_and_images_included_in_r²SCAN_eV": -0.3, "reference_sites_in_r²SCAN": [{"neighbours": "3 Ge at 1.94 to 1.95 Å", "Bader_charge_e": -1.38}]}, {"line": "Ge 2p", "atom": "Ge3", "which": "the Ge whose bonds the defect changes most, or one of several such, which is on or near a site of its own, 1.9 Å from the nearest part of the defect", "neighbours_in_r²SCAN": "1 N at 1.87 Å and 3 Ge at 2.44 to 2.45 Å", "Bader_charge_in_r²SCAN_e": 0.46, "against": "the line of Ge in the perfect crystal", "shift_eV": {"r²SCAN": -0.18, "HSE06": -0.19}, "no_value": {"PBEsol": "In the ground state, electrons spilt into the conduction band."}, "agreement_between_methods": "The two methods agree on the sign. They span 0.01 eV, or 5% of their mean size.", "parts_in_r²SCAN_eV": {"initial_state": -0.34, "screening": 0.16}, "alignment_and_images_included_in_r²SCAN_eV": -0.46, "reference_sites_in_r²SCAN": [{"neighbours": "4 Ge at 2.45 Å", "Bader_charge_e": 0.0}]}], "structure_in_r²SCAN": {"shape": "One C lies 0.62 Å from a 4-fold site of Ge, with 1 N at 1.24 Å and 2 Ge at 2.05 to 2.10 Å. One N lies between the sites, with 1 C at 1.24 Å and 1 Ge at 1.87 Å. A 4-fold site of Ge is empty, 2.97 Å from the C and 3.02 Å from the N. Those two atoms are 1.24 Å apart.", "largest_force_eV_per_Å": 0.03, "triplet_above_the_closed_shell_at_this_structure_and_k_point_eV": 0.52, "references": {"C_Ge(0)": "One C lies on a 4-fold site of Ge, with 4 Ge at 2.10 Å.", "N_Ge(-1)": "One N lies 0.86 Å from a 4-fold site of Ge, with 3 Ge at 1.94 to 1.95 Å."}, "primitive_cell_Å": ["0.0000 2.8289 -2.8289", "-2.8285 -2.8288 0.0000", "0.0000 2.8289 2.8289"], "supercell_matrix": [[3, 6, 3], [3, 0, 3], [3, 0, -3]], "nearest_image_Å": 17}, "run_times": ["r²SCAN relaxation in VASP, with core levels and a triplet's single point, 3 runs (216 atoms): 1,327 to 2,869 s each on 16 vCPUs (AMD EPYC).", "r²SCAN relaxation of the perfect cell in VASP, with core levels (216 atoms): 403 s on 16 vCPUs (AMD EPYC).", "r²SCAN single point in VASP, and its Bader charges in critic2, 4 runs (216 atoms): 897 to 1,284 s each on 16 vCPUs (AMD EPYC).", "r²SCAN single points without a core hole and with each, in VASP, from a semilocal warm-up, 5 runs (216 atoms): 1,097 to 3,540 s each on 16 vCPUs (AMD EPYC).", "HSE06 single point without a core hole, in VASP, from a semilocal warm-up, 6 runs (216 atoms): 1,335 to 2,746 s each on 16 vCPUs (AMD EPYC, Intel Xeon).", "HSE06 single point with a core hole, in VASP, from a semilocal warm-up, 6 runs (216 atoms): 1,995 to 3,872 s each on 16 vCPUs (AMD EPYC).", "PBEsol single points without a core hole and with each, in VASP, from a semilocal warm-up, 5 runs (216 atoms): 379 to 1,088 s each on 16 vCPUs (AMD EPYC).", "PBEsol single point without a core hole, in VASP, from a semilocal warm-up (216 atoms): 180 s on 16 vCPUs (AMD EPYC)."]}